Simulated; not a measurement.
{"formula": "Ni2P5O15", "space_group": "P2/c", "property": "relaxed structure and formation energy", "method": {"name": "r²SCAN+U (U = 2.4 eV on Ni)", "program": "dft", "known_error": "On oxides and halides with a U in our tests, it missed measured formation enthalpies by 0.03 eV per atom and volumes by 1% on average. Its competing phases and elements may have used any of our builds. Put on one zero, their energies agreed within 0.13 meV per atom in nine of ten, but about one magnetic run in fifty ended in another state."}, "notes": ["The hull is built from a list of measured and predicted phases of these elements, in the same method. Most of those were relaxed by a learned potential and then loosely by DFT, which in a few left the potential's cell as it was.", "The energies of the metals with a U, and of O₂, F₂ and Cl₂, each have a shift that is fitted to measured formation enthalpies.", "The states at the Fermi level are averaged over about 0.1 eV.", "A label such as P1 counts that element's sites, in the structure's order.", "The formation energy is relative to Ni's fitted energy, black P (measured enthalpies usually start from red P or else from white P, which lies higher) and O₂'s fitted energy.", "r²SCAN+U can choose the wrong magnetic order, or give one to a crystal that really has none."], "caution": "Some of these results are doubtful; see the notes after them.", "values": {"formation_energy_eV_per_atom": -2.101, "energy_above_hull_meV_per_atom": 70, "band_gap_eV": 0.0, "states_at_fermi_level_per_eV_per_atom": 0.34, "unenhanced_sommerfeld_coefficient_mJ_per_K2_per_mol_of_atoms": 0.8, "density_g_per_cm3": 3.22, "volume_Å3_per_atom": 12.02, "magnetic_order": "ferromagnetic", "kind_of_order_is_decided_in_this_method": true, "net_moment_μB_per_formula_unit": 5.0, "dimensions_of_bonding": 3, "is_polar": false, "nearest_neighbours_Å": {"P–O": 1.47, "Ni–O": 1.96}, "neighbours": {"Ni": "6 O at 1.96 to 2.19 Å [NiO₆ octahedron, uneven bonds, angles 73 to 98°]", "P1, P2 and P3": "4 O at 1.47 to 1.61 Å", "O1, O4 and O6": "2 P at 1.58 to 1.61 Å (130 to 140° apart)", "O2, O3, O7 and O8": "1 P at 1.47 to 1.49 Å and 1 Ni at 1.96 to 2.05 Å (P–O–Ni 125 to 163°)", "O5": "1 P at 1.51 Å and 2 Ni at 2.10 and 2.19 Å"}, "shortest_distances_of_other_pairs_Å": {"Ni–Ni": 3.46}, "lowest_mixture_of_other_formulas": [{"formula": "NiP2O6", "space_group": "C2/c", "share_of_atoms": 0.614, "formation_energy_eV_per_atom": -2.218, "structure_is_from": "our own calculations"}, {"formula": "NiP4O11", "space_group": "P2_1/c", "share_of_atoms": 0.364, "formation_energy_eV_per_atom": -2.228, "structure_is_from": "the Materials Project"}, {"formula": "O2", "share_of_atoms": 0.023}], "energy_above_that_mixture_meV_per_atom": 70}, "structure": {"cell": {"a": 5.212, "b": 7.986, "c": 13.278, "beta": 106.9}, "sites": [["Ni", "4g", 0.0722, 0.2017, 0.4696], ["P", "2e", 0, 0.4263, 0.25], ["P", "4g", 0.357, 0.325, 0.894], ["P", "4g", 0.5112, -0.0148, 0.8596], ["O", "2f", 0.5, 1.095, 0.25], ["O", "4g", 0.0706, 0.3341, 0.1641], ["O", "4g", 0.1602, 0.3024, 0.9542], ["O", "4g", 0.2477, 0.4507, 0.7986], ["O", "4g", 0.1954, 0.0128, 0.584], ["O", "4g", 0.3617, 0.1585, 0.8259], ["O", "4g", 0.3572, 0.1217, 0.4113], ["O", "4g", 0.3599, 0.3685, 0.5487]], "relaxed_in": "r²SCAN+U (U = 2.4 eV on Ni)", "before_relaxation": {"source": "a calculated one from the Materials Project", "space_group": "P2/c", "cell": {"a": 5.341, "b": 8.637, "c": 13.525, "beta": 109.29}, "sites": [["Ni", "4g", 0.1083, 0.2193, 0.4543], ["P", "2e", 0, 0.4436, 0.25], ["P", "4g", 0.2985, 0.322, 0.9097], ["P", "4g", 0.4597, 0.0124, 0.8602], ["O", "2f", 0.5, 0.9889, 0.25], ["O", "4g", 0.0905, 0.355, 0.1722], ["O", "4g", 0.0919, 0.3251, 0.9616], ["O", "4g", 0.2366, 0.4413, 0.8118], ["O", "4g", 0.2678, 0.0335, 0.558], ["O", "4g", 0.2732, 0.1577, 0.8506], ["O", "4g", 0.3071, 0.1319, 0.3646], ["O", "4g", 0.4188, 0.3541, 0.526]]}}, "notes_on_the_results": {"notes": ["DFT reaches this structure both by itself and after a learned potential has taken the relaxation's first steps. No distortion of lower symmetry was looked for, except any that an order of spins or orbitals brings, so the crystal may be unstable against one.", "The crystal's relaxation moved far from the starting structure.", "Through its 6 O, Ni shares an edge with 1 Ni, and corners with 6 P. Through their 4 O, P1 and P2 each share corners with 2 Ni and 2 P (P–O–P 130 to 140°). Through its 4 O, P3 shares corners with 3 Ni and 2 P (P–O–P 130 to 132°).", "No other structure of this formula was found to lie lower.", "Occupations of the d shells' natural orbitals, out of 1 for each spin, with U = 2.4 eV on Ni: Ni, majority 1.00 × 4, 0.99 and minority 1.00, 0.99, 0.85, 0.14, 0.12.", "The electrons with a U may settle in several states, and this is the lowest that a search found in this cell.", "Its Fermi level lies about 0.1 eV below a gap of about 3.7 eV, with 2 holes between them for every 44 atoms. A functional without exact exchange, or a high symmetry, can spread out a carrier that the real crystal traps.", "The crystal comes out as a metal with its U, which suits insulators: a U favours moments, and an order of charges or orbitals that would open a gap can be missed."]}, "run_times": {"relaxation_and_ground_state": ["The learned potential PET-OMat, first guess at the structure, which DFT may not use (44 atoms): 24 s on 4 vCPUs (AMD EPYC).", "r²SCAN+U single point, 36 runs: from 17 s (44 atoms, 60 k-points, light settings) to 3.9 min (44 atoms, 168 k-points, spin-polarised) on 16 vCPUs, summing to 33 min.", "r²SCAN+U search for the lowest filling of the orbitals, 3 runs (44 atoms, 6 k-points, spin-polarised, light settings): 69 s to 22 min each on 4 vCPUs (Intel Xeon), summing to 39 min.", "r²SCAN+U relaxation, 5 runs (44 atoms, spin-polarised): from 39 s (30 k-points, 2 steps) to 3.8 min (72 k-points, 9 steps) on 16 vCPUs (Intel Xeon), summing to 12 min.", "r²SCAN+U single point with band energies, 2 runs (44 atoms, 168 k-points, spin-polarised): 49 s (bands at 5 k-points) and 6.5 min (bands at 155 k-points) on 16 vCPUs.", "Together these used 17 vCPU-hours."]}}